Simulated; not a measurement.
{"material": "Re₂P on β-Ga₂O₃(010)", "family": "contacts to zinc oxide and gallium oxide", "design": {"semiconductor": "beta-Ga2O3", "face": "(010)", "contact": "Re2P"}, "name": "Re₂P on β-Ga₂O₃(010)", "semiconductor": "beta-Ga2O3", "semiconductor_face": "(010)", "contact": "Re2P", "contact_structure": "relaxed from COD 9009204", "contact_space_group": "Pnma", "spin": "none, so any magnetic order is left out", "terminating_element": null, "segregated_element": null, "method": "Periodic cells of alternating semiconductor and contact, each with two interfaces and its own orientation of the contact, which takes the strain. The learned potential PET-MAD chose each cell's endings and arrangement. The DFT code then relaxed all but the semiconductor's middle in r²SCAN (PAW, 480 eV). A barrier joins r²SCAN's Fermi level to the bulk's HSE06 band edges through the electrostatic potential in that middle. It and the interface energy are means of the cell's two interfaces. The interface energy is against the bulk semiconductor and the strained contact, whose strain energy is the learned potential's, at the chemical potentials given, which are in the middle of any range that is left free, and against the pure element for any added atoms. That with no reservoir has each cell at the potentials that favour it least, of those that the two crystals allow. A relaxation has settled once its forces are under 0.12 eV/Å and the next step promises under 0.03 eV, or once they are under 0.35 eV/Å and two steps have gained under 0.03 eV.", "check_against_measurements": {"summary": "This method failed its comparison with measurements on such contacts. Against published electron barriers of 28 contacts on ZnO and β-Ga₂O₃, it was 0.57 eV off (root mean square), and 0.28 eV too low on average. The difference between two contacts was 0.75 eV off, which is worse than the 0.25 eV of predicting none, as it makes barriers vary with the metal far more than measured ones do. Compounds and interface energies are unchecked. That comparison came before the search was made to favour stoichiometric faces, and a rerun of most of its cases was still worse than predicting none. The calculated gaps of ZnO and β-Ga₂O₃ are only 2.50 and 4.19 eV, against a measured 3.35 (as quoted in Allen's thesis, University of Canterbury, 2008) and 4.88 (as quoted by Mock et al., Physical Review B 96, 245205, 2017), so hole barriers are probably too low. So these values are this method's, and aren't known to be a real contact's.", "properties": {}}, "notes": ["with one cell, the barrier is that of the arrangement found, and another search could give a different one", "every interface is clean and at 0 K; the search lets the outer 3 to 4 Å of each crystal mix, which for a reactive metal can take up most or all of the contact, as that may be only 11 Å thick", "the search is short and can miss the lowest arrangement, and the barriers have no image lowering or band bending", "the k-mesh is shifted to leave out the zone's centre, so states at a band's very edge aren't sampled; a negative barrier means that the Fermi level lies in the band, and its size is rough", "in choosing the cells, any more or less O than a stoichiometric face has was priced at whichever end of the semiconductor's range of chemical potentials favours it least"], "caution": "Some of these results are doubtful; see the notes after them.", "electron_barrier_eV": 0.45, "hole_barrier_eV": 3.73, "hse06_band_gap_eV": 4.19, "interface_energy_J_per_m2": 2.3, "interface_energy_with_no_reservoir_J_per_m2": 2.51, "values_are": "means over the cells", "cells_without_a_result": 0, "barrier_standard_error_eV": 0.34, "barrier_standard_error_is": "from the difference between a cell's two interfaces", "chemical_potentials_against_the_elements_eV": {"Ga": -2.61, "O": -1.74, "Re": -0.23, "P": -0.46}, "cells": [{"contact_face": "(101)", "contact_strains_percent": [3.7, -1.4], "area_angstrom2": 69.1, "formula": "Ga60O90P28Re48", "electron_barrier_eV": 0.45, "hole_barrier_eV": 3.73, "interface_energy_J_per_m2": 2.3, "rough_electron_barriers_at_the_semiconductors_upper_and_lower_faces_from_the_field_in_its_middle_eV": [0.79, 0.11], "k_mesh": [6, 2, 1], "largest_force_eV_per_angstrom": 0.093, "relaxation_settled": true, "thickest_mixed_layer_angstrom": 0.0, "contact_atoms": 76, "contact_atoms_over_3.6_angstrom_from_the_semiconductors": 53, "structure_from_the_learned_potential": {"lattice_angstrom": [[5.808, 0.0, 0.0], [2.884, 11.902, 0.0], [-0.842, 2.257, 39.237]], "species": ["Re", "Re", "Re", "Re", "Re", "Re", "Re", "Re", "Re", "Re", "P", "P", "Re", "Re", "P", "P", "P", "P", "O", "O", "O", "Ga", "Ga", "Ga", "O", "Ga", "O", "O", "O", "O", "O", "Ga", "Ga", "O", "O", "Ga", "O", "Ga", "O", "O", "O", "Ga", "Ga", "Ga", "Ga", "O", "O", "O", "O", "O", "O", "O", "Ga", "O", "O", "Ga", "Ga", "Ga", "Ga", "Ga", "Ga", "Ga", "O", "O", "O", "O", "O", "O", "Ga", "Ga", "Ga", "Ga", "O", "O", "O", "O", "O", "O", "Ga", "Ga", "Ga", "Ga", "O", "O", "O", "O", "O", "O", "Ga", "Ga", "Ga", "Ga", "O", "O", "O", "O", "O", "O", "Ga", "Ga", "Ga", "Ga", "O", "O", "O", "O", "O", "O", "Ga", "Ga", "Ga", "Ga", "O", "O", "O", "O", "O", "O", "Ga", "Ga", "Ga", "Ga", "O", "O", "O", "O", "O", "O", "Ga", "Ga", "Ga", "Ga", "O", "O", "O", "O", "O", "O", "Ga", "Ga", "Ga", "Ga", "O", "O", "O", "O", "O", "O", "Ga", "O", "Ga", "O", "O", "O", "Ga", "Ga", "O", "O", "O", "O", "O", "Ga", "Ga", "Ga", "O", "O", "Ga", "O", "P", "P", "P", "P", "Re", "Re", "P", "P", "Re", "Re", "Re", "Re", "Re", "Re", "Re", "Re", "Re", "Re", "Re", "Re", "P", "P", "Re", "Re", "P", "P", "P", "P", "Re", "Re", "P", "P", "Re", "Re", "Re", "Re", "Re", "Re", "Re", "Re", "Re", "Re", "Re", "Re", "P", "P", "Re", "Re", "P", "P", "P", "P", "Re", "Re", "P", "P", "Re", "Re"], "cartesian_positions_angstrom": [[2.329, 8.451, -16.924], [5.248, 8.453, -16.906], [6.692, 5.889, -16.797], [3.774, 5.868, -16.794], [2.374, 1.321, -16.022], [5.254, 1.316, -16.021], [3.772, 10.469, -15.851], [6.72, 10.479, -15.768], [0.899, 3.582, -15.399], [3.786, 3.616, -15.297], [5.237, 5.688, -14.923], [2.311, 5.706, -14.889], [3.771, 7.815, -14.81], [6.632, 7.808, -14.69], [0.93, 0.447, -14.429], [3.811, 0.46, -14.339], [5.213, 9.579, -14.094], [2.335, 9.496, -13.989], [3.734, 3.113, -13.174], [5.241, 10.196, -12.622], [8.259, 10.224, -12.465], [4.424, 1.521, -12.339], [3.914, 11.587, -12.288], [5.925, 7.364, -12.221], [2.648, 5.994, -12.13], [3.774, 4.603, -12.106], [5.51, 5.515, -12.104], [6.202, 1.79, -12.054], [4.258, 0.202, -10.842], [7.187, 8.132, -10.822], [4.648, 7.857, -10.798], [2.971, 7.099, -10.737], [7.253, 10.123, -10.681], [1.533, 0.035, -10.589], [1.708, 3.771, -10.528], [5.999, 4.749, -10.527], [4.36, 3.805, -10.491], [1.251, 1.942, -10.392], [5.915, 9.854, -9.266], [2.696, 10.017, -9.243], [2.932, 6.038, -9.2], [4.3, 1.027, -9.152], [5.732, 7.84, -9.164], [4.337, 10.816, -9.137], [3.026, 4.061, -9.088], [5.947, 5.921, -9.115], [2.74, 2.008, -9.043], [5.877, 1.938, -8.965], [7.143, 8.05, -7.703], [4.519, 7.948, -7.66], [4.37, 11.811, -7.6], [4.285, 0.001, -7.619], [2.913, 7.033, -7.646], [4.202, 4.032, -7.576], [1.592, 3.889, -7.583], [5.825, 4.882, -7.575], [7.359, 10.002, -7.596], [1.376, 1.863, -7.513], [4.348, 10.804, -6.057], [4.348, 1.057, -6.084], [2.981, 4.085, -6.056], [5.697, 7.845, -6.067], [2.742, 9.914, -6.095], [5.948, 1.95, -6.062], [5.935, 9.819, -6.115], [2.772, 2.053, -6.082], [2.852, 6.029, -6.112], [5.858, 5.931, -6.078], [5.802, 4.873, -4.557], [2.89, 7.029, -4.557], [7.328, 10.013, -4.557], [1.364, 1.888, -4.557], [4.192, 3.996, -4.557], [4.5, 7.906, -4.557], [1.58, 3.888, -4.557], [7.111, 8.013, -4.557], [4.309, 0.045, -4.557], [4.382, 11.857, -4.557], [4.339, 10.824, -3.038], [4.352, 1.078, -3.038], [2.982, 4.062, -3.038], [5.709, 7.839, -3.038], [2.729, 9.947, -3.038], [5.962, 1.955, -3.038], [5.926, 9.839, -3.038], [2.766, 2.062, -3.038], [2.847, 5.996, -3.038], [5.844, 5.906, -3.038], [5.802, 4.873, -1.519], [2.89, 7.029, -1.519], [7.328, 10.013, -1.519], [1.364, 1.888, -1.519], [4.192, 3.996, -1.519], [4.5, 7.906, -1.519], [1.58, 3.888, -1.519], [7.111, 8.013, -1.519], [4.309, 0.045, -1.519], [4.382, 11.857, -1.519], [4.339, 10.824, 0.0], [4.352, 1.078, 0.0], [2.982, 4.062, 0.0], [5.709, 7.839, 0.0], [2.729, 9.947, 0.0], [5.962, 1.955, 0.0], [5.926, 9.839, 0.0], [2.766, 2.062, 0.0], [2.847, 5.996, 0.0], [5.844, 5.906, 0.0], [5.802, 4.873, 1.519], [2.89, 7.029, 1.519], [7.328, 10.013, 1.519], [1.364, 1.888, 1.519], [4.192, 3.996, 1.519], [4.5, 7.906, 1.519], [1.58, 3.888, 1.519], [7.111, 8.013, 1.519], [4.309, 0.045, 1.519], [4.382, 11.857, 1.519], [4.339, 10.824, 3.038], [4.352, 1.078, 3.038], [2.982, 4.062, 3.038], [5.709, 7.839, 3.038], [2.729, 9.947, 3.038], [5.962, 1.955, 3.038], [5.926, 9.839, 3.038], [2.766, 2.062, 3.038], [2.847, 5.996, 3.038], [5.844, 5.906, 3.038], [5.802, 4.873, 4.557], [2.89, 7.029, 4.557], [7.328, 10.013, 4.557], [1.364, 1.888, 4.557], [4.192, 3.996, 4.557], [4.5, 7.906, 4.557], [1.58, 3.888, 4.557], [7.111, 8.013, 4.557], [4.309, 0.045, 4.557], [4.382, 11.857, 4.557], [4.317, 10.739, 6.01], [4.4, 1.034, 6.15], [2.994, 4.118, 6.025], [5.705, 7.794, 6.069], [2.699, 9.884, 6.065], [5.965, 2.017, 6.096], [5.909, 9.786, 6.074], [2.84, 2.09, 5.98], [2.799, 6.03, 6.141], [5.845, 5.868, 6.129], [1.555, 1.825, 7.38], [4.258, 11.882, 7.445], [7.295, 10.045, 7.605], [4.179, 4.054, 7.586], [6.987, 7.933, 7.724], [1.545, 3.854, 7.64], [5.8, 4.868, 7.677], [2.794, 7.046, 7.707], [4.455, 7.762, 7.606], [4.371, 0.07, 7.726], [5.766, 10.062, 8.866], [2.799, 1.934, 8.761], [2.742, 9.735, 8.954], [2.987, 3.772, 9.027], [4.092, 10.882, 8.982], [5.488, 8.236, 9.1], [2.894, 5.858, 9.293], [5.868, 5.714, 9.365], [3.826, 0.571, 9.513], [1.475, 0.279, 10.241], [2.962, 6.362, 10.846], [5.875, 6.149, 10.885], [1.553, 3.459, 11.071], [4.356, 3.417, 11.072], [4.482, 8.007, 11.558], [7.284, 7.973, 11.651], [2.864, 10.02, 11.723], [5.924, 10.061, 11.767], [4.382, 0.209, 12.056], [1.495, 0.454, 12.133], [4.387, 5.302, 12.564], [7.325, 5.262, 12.608], [5.862, 2.634, 12.775], [2.952, 2.625, 12.834], [4.389, 9.951, 13.583], [7.311, 9.91, 13.656], [5.85, 7.332, 13.732], [2.953, 7.334, 13.741], [2.972, 0.24, 14.337], [5.857, 0.252, 14.341], [1.487, 2.336, 14.66], [4.426, 2.335, 14.652], [2.958, 4.741, 14.92], [5.858, 4.748, 14.899], [5.846, 8.9, 15.566], [2.95, 8.891, 15.576], [7.316, 6.413, 15.646], [4.404, 6.39, 15.679], [4.395, 10.579, 16.296], [7.305, 10.57, 16.332], [2.958, 1.048, 16.586], [5.86, 1.021, 16.591], [1.502, 3.19, 16.859], [4.417, 3.186, 16.856], [7.305, 7.983, 17.484], [4.404, 7.985, 17.489], [2.956, 5.413, 17.675], [5.86, 5.415, 17.675], [1.509, 0.74, 18.359], [4.408, 0.739, 18.358], [5.844, 10.072, 18.55], [2.951, 10.074, 18.561], [2.96, 2.967, 19.166], [5.864, 2.961, 19.172], [7.312, 5.108, 19.444], [4.407, 5.11, 19.443], [2.947, 7.485, 19.722], [5.851, 7.49, 19.724], [5.842, 11.648, 20.369], [8.741, 11.629, 20.407], [7.302, 9.164, 20.46], [4.395, 9.154, 20.482], [1.511, 1.397, 21.123], [4.406, 1.406, 21.109], [2.967, 3.82, 21.354], [5.869, 3.808, 21.36], [7.318, 5.924, 21.696], [4.398, 5.925, 21.698]]}, "structure_relaxed_in_r2scan": {"lattice_angstrom": [[5.808, 0.0, 0.0], [2.884, 11.902, 0.0], [-0.787, 2.28, 39.28]], "species": ["Re", "Re", "Re", "Re", "Re", "Re", "Re", "Re", "Re", "Re", "P", "P", "Re", "Re", "P", "P", "P", "P", "O", "O", "O", "Ga", "Ga", "Ga", "O", "Ga", "O", "O", "O", "O", "O", "Ga", "Ga", "O", "O", "Ga", "O", "Ga", "O", "O", "O", "Ga", "Ga", "Ga", "Ga", "O", "O", "O", "O", "O", "O", "O", "Ga", "O", "O", "Ga", "Ga", "Ga", "Ga", "Ga", "Ga", "Ga", "O", "O", "O", "O", "O", "O", "Ga", "Ga", "Ga", "Ga", "O", "O", "O", "O", "O", "O", "Ga", "Ga", "Ga", "Ga", "O", "O", "O", "O", "O", "O", "Ga", "Ga", "Ga", "Ga", "O", "O", "O", "O", "O", "O", "Ga", "Ga", "Ga", "Ga", "O", "O", "O", "O", "O", "O", "Ga", "Ga", "Ga", "Ga", "O", "O", "O", "O", "O", "O", "Ga", "Ga", "Ga", "Ga", "O", "O", "O", "O", "O", "O", "Ga", "Ga", "Ga", "Ga", "O", "O", "O", "O", "O", "O", "Ga", "Ga", "Ga", "Ga", "O", "O", "O", "O", "O", "O", "Ga", "O", "Ga", "O", "O", "O", "Ga", "Ga", "O", "O", "O", "O", "O", "Ga", "Ga", "Ga", "O", "O", "Ga", "O", "P", "P", "P", "P", "Re", "Re", "P", "P", "Re", "Re", "Re", "Re", "Re", "Re", "Re", "Re", "Re", "Re", "Re", "Re", "P", "P", "Re", "Re", "P", "P", "P", "P", "Re", "Re", "P", "P", "Re", "Re", "Re", "Re", "Re", "Re", "Re", "Re", "Re", "Re", "Re", "Re", "P", "P", "Re", "Re", "P", "P", "P", "P", "Re", "Re", "P", "P", "Re", "Re"], "cartesian_positions_angstrom": [[2.328, 8.374, -16.941], [5.245, 8.375, -16.934], [6.703, 5.898, -16.786], [3.782, 5.868, -16.772], [2.38, 1.332, -16.045], [5.26, 1.316, -16.042], [3.777, 10.432, -15.873], [6.702, 10.438, -15.776], [0.904, 3.592, -15.422], [3.788, 3.632, -15.29], [5.261, 5.659, -14.952], [2.303, 5.662, -14.906], [3.76, 7.827, -14.806], [6.639, 7.767, -14.665], [0.938, 0.43, -14.48], [3.808, 0.45, -14.393], [5.214, 9.536, -14.09], [2.328, 9.482, -13.998], [3.726, 3.108, -13.123], [5.246, 10.189, -12.629], [8.244, 10.219, -12.473], [4.416, 1.49, -12.388], [3.919, 11.576, -12.329], [5.937, 7.375, -12.204], [2.619, 5.975, -12.072], [3.772, 4.608, -12.103], [5.484, 5.543, -12.064], [6.178, 1.78, -12.045], [4.251, 0.183, -10.826], [7.176, 8.126, -10.769], [4.632, 7.877, -10.762], [2.97, 7.096, -10.715], [7.268, 10.125, -10.708], [1.519, 0.031, -10.604], [1.681, 3.762, -10.482], [5.992, 4.762, -10.514], [4.354, 3.826, -10.454], [1.225, 1.931, -10.405], [5.934, 9.868, -9.236], [2.702, 10.017, -9.24], [2.924, 6.033, -9.165], [4.292, 1.023, -9.166], [5.73, 7.854, -9.169], [4.344, 10.823, -9.156], [3.024, 4.055, -9.091], [5.944, 5.934, -9.09], [2.732, 2.003, -9.022], [5.872, 1.924, -8.953], [7.139, 8.051, -7.666], [4.52, 7.949, -7.642], [4.367, 11.81, -7.603], [4.283, 0.001, -7.619], [2.914, 7.033, -7.634], [4.198, 4.033, -7.561], [1.585, 3.891, -7.552], [5.819, 4.891, -7.572], [7.361, 10.006, -7.618], [1.372, 1.862, -7.524], [4.346, 10.808, -6.069], [4.348, 1.05, -6.096], [2.977, 4.078, -6.068], [5.704, 7.855, -6.082], [2.735, 9.933, -6.088], [5.952, 1.933, -6.051], [5.935, 9.83, -6.092], [2.77, 2.046, -6.065], [2.851, 6.024, -6.096], [5.85, 5.935, -6.065], [5.802, 4.873, -4.557], [2.89, 7.029, -4.557], [7.328, 10.013, -4.557], [1.364, 1.888, -4.557], [4.192, 3.996, -4.557], [4.5, 7.906, -4.557], [1.58, 3.888, -4.557], [7.111, 8.013, -4.557], [4.309, 0.045, -4.557], [4.382, 11.857, -4.557], [4.339, 10.824, -3.038], [4.352, 1.078, -3.038], [2.982, 4.062, -3.038], [5.709, 7.839, -3.038], [2.729, 9.947, -3.038], [5.962, 1.955, -3.038], [5.926, 9.839, -3.038], [2.766, 2.062, -3.038], [2.847, 5.996, -3.038], [5.844, 5.906, -3.038], [5.802, 4.873, -1.519], [2.89, 7.029, -1.519], [7.328, 10.013, -1.519], [1.364, 1.888, -1.519], [4.192, 3.996, -1.519], [4.5, 7.906, -1.519], [1.58, 3.888, -1.519], [7.111, 8.013, -1.519], [4.309, 0.045, -1.519], [4.382, 11.857, -1.519], [4.339, 10.824, 0.0], [4.352, 1.078, 0.0], [2.982, 4.062, 0.0], [5.709, 7.839, 0.0], [2.729, 9.947, 0.0], [5.962, 1.955, 0.0], [5.926, 9.839, 0.0], [2.766, 2.062, 0.0], [2.847, 5.996, 0.0], [5.844, 5.906, 0.0], [5.802, 4.873, 1.519], [2.89, 7.029, 1.519], [7.328, 10.013, 1.519], [1.364, 1.888, 1.519], [4.192, 3.996, 1.519], [4.5, 7.906, 1.519], [1.58, 3.888, 1.519], [7.111, 8.013, 1.519], [4.309, 0.045, 1.519], [4.382, 11.857, 1.519], [4.339, 10.824, 3.038], [4.352, 1.078, 3.038], [2.982, 4.062, 3.038], [5.709, 7.839, 3.038], [2.729, 9.947, 3.038], [5.962, 1.955, 3.038], [5.926, 9.839, 3.038], [2.766, 2.062, 3.038], [2.847, 5.996, 3.038], [5.844, 5.906, 3.038], [5.802, 4.873, 4.557], [2.89, 7.029, 4.557], [7.328, 10.013, 4.557], [1.364, 1.888, 4.557], [4.192, 3.996, 4.557], [4.5, 7.906, 4.557], [1.58, 3.888, 4.557], [7.111, 8.013, 4.557], [4.309, 0.045, 4.557], [4.382, 11.857, 4.557], [4.31, 10.754, 6.034], [4.396, 1.029, 6.162], [2.996, 4.115, 6.048], [5.701, 7.796, 6.076], [2.689, 9.906, 6.053], [5.964, 2.005, 6.08], [5.901, 9.797, 6.038], [2.832, 2.083, 5.969], [2.789, 6.023, 6.124], [5.829, 5.867, 6.115], [1.553, 1.844, 7.386], [4.223, 11.9, 7.459], [7.272, 10.054, 7.609], [4.193, 4.058, 7.586], [6.956, 7.919, 7.689], [1.557, 3.881, 7.609], [5.806, 4.886, 7.686], [2.759, 7.03, 7.707], [4.411, 7.755, 7.553], [4.324, 0.072, 7.721], [5.728, 10.027, 8.796], [2.773, 1.969, 8.772], [2.73, 9.709, 8.923], [2.993, 3.8, 9.045], [4.071, 10.874, 8.991], [5.403, 8.228, 9.055], [2.943, 5.869, 9.297], [5.932, 5.702, 9.371], [3.774, 0.594, 9.563], [1.616, 0.213, 10.257], [3.046, 6.386, 10.851], [5.951, 6.221, 10.87], [1.628, 3.492, 11.126], [4.412, 3.46, 11.106], [4.551, 8.048, 11.516], [7.375, 7.975, 11.628], [2.948, 10.073, 11.762], [5.995, 10.067, 11.786], [4.451, 0.178, 12.063], [1.578, 0.454, 12.153], [4.472, 5.356, 12.561], [7.381, 5.309, 12.641], [5.926, 2.626, 12.781], [3.021, 2.631, 12.854], [4.461, 9.944, 13.571], [7.382, 9.907, 13.658], [5.922, 7.418, 13.75], [3.032, 7.424, 13.757], [3.045, 0.25, 14.378], [5.926, 0.254, 14.377], [1.55, 2.317, 14.671], [4.493, 2.336, 14.661], [3.027, 4.792, 14.933], [5.921, 4.806, 14.917], [5.915, 8.858, 15.647], [3.016, 8.861, 15.648], [7.381, 6.471, 15.643], [4.473, 6.451, 15.675], [4.461, 10.569, 16.289], [7.369, 10.558, 16.326], [3.024, 1.118, 16.59], [5.922, 1.079, 16.592], [1.563, 3.228, 16.848], [4.472, 3.219, 16.855], [7.367, 7.962, 17.522], [4.462, 7.96, 17.521], [3.02, 5.427, 17.704], [5.92, 5.429, 17.707], [1.572, 0.754, 18.357], [4.473, 0.751, 18.357], [5.909, 10.121, 18.559], [3.01, 10.129, 18.571], [3.022, 2.964, 19.195], [5.925, 2.958, 19.206], [7.377, 5.08, 19.47], [4.471, 5.091, 19.473], [3.008, 7.524, 19.776], [5.914, 7.526, 19.785], [5.897, 11.639, 20.389], [8.801, 11.611, 20.435], [7.366, 9.232, 20.429], [4.454, 9.224, 20.441], [1.566, 1.38, 21.146], [4.464, 1.382, 21.138], [3.031, 3.832, 21.373], [5.929, 3.862, 21.376], [7.382, 5.933, 21.688], [4.453, 5.934, 21.692]]}}], "notes_on_the_results": {"notes": ["at electron barriers under 0.31 eV the Fermi level is inside r²SCAN's own conduction band, whose electrons may hold the barrier up", "the search could add or remove atoms at the chemical potentials given, as if from a reservoir, and the interface energy includes what that gained; had the two crystals been their only source, with pure elements left over, the same cells would give 2.51 J/m², or less if those elements reacted in turn", "the valence edge is the highest level on the k-mesh, without spin–orbit coupling, so the gap and the hole barrier may be a little over this method's converged values"]}, "run_times": ["structure search with the learned potential PET-MAD (226 atoms): 903 s on 16 vCPUs (AMD EPYC).", "r²SCAN relaxation (226 atoms): 826 s on 16 vCPUs (Intel Xeon).", "r²SCAN single point (226 atoms): 1,681 s on 16 vCPUs (Intel Xeon)."]}